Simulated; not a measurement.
{"formula": "Sr3Ta4O12F2", "space_group": "R-3m", "property": "orbital make-up of the electronic states", "method": {"name": "r²SCAN, with Löwdin's projections of the states", "program": "our DFT code", "known_error": "In our tests on 61 crystals, our DFT code and VASP agreed within 0.05 eV on a centre and 1 point on a share nine times in ten, but another choice of orbitals often changes a share by 10 to 60% of itself, and typically moves a centre by 0.1 eV, or by 0.3 for an early metal's d and 0.7 for a metal's p."}, "notes": ["Our DFT code projects the states on free atoms' orbitals, made orthogonal by Löwdin's method, and our own script averages over energy, so counts and shares are approximate.", "A shell's centre is the mean energy of the middle 80% of its filled states, over all its element's atoms, and its marks are the means around their 10% and 90% points. Its count includes its share of the bonds, so a formally empty shell has one too.", "What a shell has below the lowest energy that is counted, as in the 2s bands of N, O and F, is left out, so its count can be short.", "Energies are from the valence-band top, and states are counted down to −12 eV. A shell may have gaps between its marks, so its centre is a mean and needn't be a level. Weight in a distant band can pull a mark far out, and the centre too.", "The shares of the highest filled and the lowest empty state are means over any states that are degenerate with them. Those within 0.3 eV can differ, since a flatter band nearby can outweigh that state.", "The rest of the states lies in shells that aren't named, such as most elements' outer s, or in no orbital, as between the atoms. Most metals' empty p shells aren't projected on, so their neighbours' counts and shares take in part of that weight.", "The empty d shell of Sr is projected on for the shares, and not for the counts.", "The d shell of Sr is wide enough to take in part of the neighbours' states, so its weight in the filled states can be too high.", "These states are calculated without spin–orbit coupling, which would split Ta 5d.", "The remaining notes are on the crystal's structure and ground state.", "In a wide-gap oxide of Ti, V, Nb, Ta, Mo or W, the gap in r²SCAN is typically 0 to 15% below the measured edge of absorption, by our tests."], "structure": {"cell": {"a": 7.529, "c": 18.01}, "sites": [["Sr", "9d", 0.5, 0, 0.5], ["Ta", "3b", 0, 0, 0.5], ["Ta", "9e", 0.5, 0, 0], ["O", "18h", 0.121, 0.879, 0.6892], ["O", "18h", 0.1277, 0.8723, 0.4404], ["F", "6c", 0, 0, 0.1238]], "relaxed_in": "r²SCAN", "starting_structure": "a calculated one from the Materials Project"}, "values": {"filled_shells": {"Ta 5d": {"electrons_per_atom": 2.3, "centre_eV": -3.72, "lower_mark_eV": -5.2, "upper_mark_eV": -1.7}, "O 2p": {"electrons_per_atom": 5.0, "centre_eV": -2.37, "lower_mark_eV": -4.7, "upper_mark_eV": -0.6}, "F 2p": {"electrons_per_atom": 5.7, "centre_eV": -3.23, "lower_mark_eV": -3.8, "upper_mark_eV": -2.8}}, "shares_within_0.3_eV_of_the_valence_band_top_percent": {"O 2p": 97, "Ta 5d": 1, "Sr 4d": 1, "the rest": 1}, "shares_within_0.3_eV_of_the_conduction_band_bottom_percent": {"Ta 5d": 83, "O 2p": 13, "Sr 4d": 1, "the rest": 3}, "shares_of_the_highest_filled_state_percent": {"O 2p": 97, "Ta 5d": 1, "the rest": 1}, "shares_of_the_lowest_empty_state_percent": {"Ta 5d": 88, "O 2p": 8, "Sr 4d": 1, "the rest": 3}}, "ground_state": {"method": "r²SCAN", "program": "our DFT code", "energy_above_hull_meV_per_atom": 23, "magnetic_order": "none"}, "run_times": {"this_property": ["Our DFT code, r²SCAN single point with density of states, 2 runs (21 atoms, 4×4×4 k-mesh, 9×9×9 k-mesh for the density of states): 16 to 21 s each on 16 vCPUs (AMD EPYC).", "Of these, the runs added for the analysis of the shells (methods run: r²SCAN) used 5.6 vCPU-minutes.", "Of these, the runs added for the analysis of the band edges (methods run: r²SCAN) used 4.3 vCPU-minutes.", "A calculation may also rest on runs that weren't added for it."]}}